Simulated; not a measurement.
{"formula": "Ba2LaCo2TaO8", "space_group": "P4/mmm", "property": "surface energy and band edges", "of": {"face": "(0 0 1)", "terminations": ["Co, with 2 O at 0.25 Å beneath it as cut", "Ba, with O at 0.34 Å beneath it as cut"]}, "method": {"name": "r²SCAN on a slab", "program": "dft"}, "notes": ["The cut breaks 24.8 Ba–O (2.87 Å) and 6.2 Co–O (2.14 Å) bonds per nm², for the two new faces together.", "The slab's two sides differ, so its energy and stress are their means, and any pair of numbers is in the order of the terminations.", "The slab is bare and stoichiometric. A learned potential (PET-OMat) chose its cut.", "The values leave out spin–orbit coupling.", "The remaining notes are on the crystal's structure and ground state.", "r²SCAN can choose the wrong magnetic order, or give one to a crystal that really has none.", "r²SCAN puts the magnetic metals Cr, Fe and Co too low in energy beside many of their compounds, so this crystal's energy above the hull may be too high."], "caution": "Some of these results are doubtful; see the notes after them.", "values": {"mean_surface_energy_J_per_m2": null, "ionisation_energy_eV": null, "electron_affinity_eV": null}, "structure": {"cell": {"a": 4.017, "c": 11.796}, "sites": [["Ba", "2g", 0, 0, 0.3057], ["La", "1a", 0, 0, 0], ["Co", "2h", 0.5, 0.5, 0.1531], ["Ta", "1d", 0.5, 0.5, 0.5], ["O", "2e", 0, 0.5, 0.5], ["O", "2h", 0.5, 0.5, 0.3343], ["O", "4i", 0, 0.5, 0.1322]], "relaxed_in": "r²SCAN", "starting_structure": "a calculated one from the Open Quantum Materials Database", "slab": {"atoms": 56, "thickness_A": 23.6, "surface_cell": {"a": 5.68, "b": 5.68, "gamma": 90.0}}}, "ground_state": {"method": "r²SCAN", "program": "dft", "energy_above_hull_meV_per_atom": 28, "magnetic_order": "antiferromagnetic"}, "notes_on_the_results": {"notes": ["As cut, the slab seems to have an electric field inside, from a polar cut or from charge that passes between its sides, and it wasn't relaxed. Another termination of this face needn't have one. Such a field tilts a slab's levels, and makes its energy depend on its thickness. So its figures are unreliable, and none is given as a value.", "In r²SCAN+U (U = 2.3 eV on Co) the crystal has a gap of 0.79 eV. Here it's relaxed and cut without the U, since our slabs can't be started from the orbitals that it fills with one. The slab's d or f electrons may still have settled in other orbitals than the crystal's, which isn't checked directly.", "The remaining notes are on the crystal's structure and ground state.", "Without a U, the gap in r²SCAN of a compound with moments on an open d shell can be several times too narrow.", "The ground state's values with spin–orbit coupling are from two runs, with it and without it. The run with it is a repeat by direct minimisation, since a first one ended in another state. The run without it has the ground state's energy to within 3 meV per atom, and no repeat with it ended clearly lower, though a few starts can't rule out a lower state."], "on_the_method": {"known_error": "None applies, since it gives no value."}}, "run_times": {"this_property": ["The learned potential PET-OMat, first guess at the structure, which DFT may not use (28 atoms): 15 s on 4 vCPUs (AMD EPYC).", "The learned potential PET-OMat, screening and relaxations of candidate slabs, 5 runs: from 62 s (at most 96 atoms, 1 face) to 8.5 min (at most 200 atoms, 7 faces) on 16 vCPUs (AMD EPYC), summing to 15 min.", "r²SCAN relaxation in a fixed cell, with its SCF unconverged, 2 runs (112 atoms, 9 k-points, spin-polarised, cell with vacuum): 47 to 75 min each on 16 vCPUs (AMD EPYC).", "r²SCAN relaxation in a fixed cell, with its SCF unconverged (112 atoms, 9 k-points, spin-polarised, cell with vacuum): 2.1 h on 32 vCPUs (Intel Xeon).", "r²SCAN single point, 8 runs (spin-polarised): from 47 s (28 atoms, 75 k-points) to 27 min (56 atoms, 25 k-points, cell with vacuum) on 16 vCPUs, summing to 45 min.", "r²SCAN single point, 4 runs (spin-polarised, cell with vacuum): from 45 min (84 atoms, 16 k-points) to 3.7 h (140 atoms, 12 k-points) on 32 vCPUs, summing to 7.8 h.", "r²SCAN single point (28 atoms, 9 k-points, spin-polarised, cell with vacuum): 36 s on 4 vCPUs (AMD EPYC).", "r²SCAN single point, with its SCF unconverged, 3 runs (spin-polarised, cell with vacuum): from 24 min (56 atoms, 100 k-points) to 2.8 h (140 atoms, 12 k-points) on 16 vCPUs, summing to 4.0 h.", "r²SCAN single point, with its SCF unconverged (140 atoms, 35 k-points, spin-polarised, cell with vacuum): 75 min on 32 vCPUs (AMD EPYC).", "r²SCAN single point, out of memory (140 atoms, 35 k-points, spin-polarised, cell with vacuum): 5 s on 32 vCPUs (Intel Xeon).", "r²SCAN relaxation in a fixed cell, 3 runs (spin-polarised, cell with vacuum): from 2.3 min (28 atoms, 16 k-points, 8 steps) to 80 min (84 atoms, 9 k-points, 11 steps) on 16 vCPUs (AMD EPYC), summing to 88 min.", "r²SCAN single point with band energies, 2 runs (spin-polarised): 19 s (28 atoms, 75 k-points, bands at 1 k-point) and 2.7 min (56 atoms, 25 k-points, bands at 28 k-points, cell with vacuum) on 16 vCPUs (AMD EPYC).", "r²SCAN single point with band energies (28 atoms, 18 k-points, bands at 1 k-point, spin-polarised): 38 s on 4 vCPUs (AMD EPYC).", "HSE06 single point with band energies (28 atoms, 18 k-points, bands at 3 k-points, spin-polarised): 5.1 min on 16 vCPUs (AMD EPYC).", "HSE06 single point (28 atoms, 9 k-points, spin-polarised, cell with vacuum): 2.4 h on 16 vCPUs (AMD EPYC).", "Together these used 533 vCPU-hours.", "These runs were for 5 cuts of its faces together."]}}